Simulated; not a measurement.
{"formula": "Ga2S3", "space_group": "P6_1", "property": "point defect", "of": {"defect": "F on S's site", "site": ["S", "6a", 0.0138, 0.6744, 0.7113]}, "method": {"name": "r²SCAN supercell at one k-point, searched from several starting structures in PBEsol, corrected for its size, and set against HSE06's band edges", "program": "VASP 6.6.1, with our DFT code for the band edges and the permittivity, and pydefect 0.10.1 for the correction", "known_error": "Twenty donors' levels were 0.15 eV from measured ones on average, but the seven deeper than 0.1 eV were 0.4 off and the worst 1.4; formation energies were 0.5 eV off for Schottky and Frenkel pairs, nearly all in halides, and a like calculation of neutral oxygen vacancies was 0.8 eV off."}, "notes": ["The remaining notes are on the crystal's structure and ground state.", "The gap in r²SCAN is typically 20 to 30% too narrow, by our tests."], "caution": "Some of these results are doubtful; see the notes after them.", "values": {"host_band_gap_eV": 2.93, "stable_charges": [1, -1], "transition_levels": [{"charges": "+1/-1", "above_valence_band_eV": 1.87, "below_conduction_band_eV": 1.05}], "formation_energy_with_fermi_level_at_valence_band_top_eV": {"+1": -0.64, "0": 1.46, "-1": 3.11, "-2": 6.26, "-3": 9.33}, "formation_energy_with_fermi_level_in_mid_gap_eV": 0.83, "growth_for_these_energies": {"favours_the_defect": "most", "chemical_potentials_from_elements_at_0_K_eV": {"F": -3.67, "S": -0.95}, "in_equilibrium_with": ["solid GaF₃ from the Materials Project", "solid GaS from the Materials Project"]}}, "structure": {"cell": {"a": 6.477, "c": 18.14}, "sites": [["Ga", "6a", 0.0055, 0.3316, 0], ["Ga", "6a", 0.0183, 0.364, 0.6636], ["S", "6a", 0.0014, 0.3457, 0.872], ["S", "6a", 0.0149, 0.3337, 0.5363], ["S", "6a", 0.0138, 0.6744, 0.7113]], "relaxed_in": "r²SCAN", "starting_structure": "a calculated one from the Materials Cloud three-dimensional crystals database, as copied in the data set Massive Atomic Diversity"}, "ground_state": {"method": "r²SCAN", "program": "our DFT code", "energy_above_hull_meV_per_atom": 0, "magnetic_order": "none"}, "notes_on_the_results": {"notes": ["Charges from +1 to −3 were calculated, in a supercell of 90 atoms whose images lie 11.2 Å apart. There, at one mean-value k-point, away from Γ, VASP relaxed 19 defect structures with PBEsol, and then, with r²SCAN, the best at each charge that the defect held. A relaxation stops, often at its first step in the second functional, once it is predicted to gain under 4 meV more in the first or 8 meV in the second, and that gain is counted. One that runs out of steps may have up to 50 meV left. The size correction (after Kumagai and Oba) uses a static permittivity of 8.5 to 10.9 by axis. Of three sites it is on the one that is lowest at a charge of +1, by 0.91 and 0.93 eV in PBEsol. Its other charges were started only there, and on another site its levels may differ.", "Aligned by the mean electrostatic potential, HSE06's valence-band top lies 0.42 eV below r²SCAN's, and its conduction-band bottom 0.20 eV above r²SCAN's, whose gap is 2.31 eV with the supercell's settings. Unless it is said below, a deep level stays put while those edges move, so its depth changes by that edge's shift.", "The level (+1/−1) takes more than one electron at once (negative U), and there the charge 0 lies 0.23 eV higher.", "At a charge of +1, it has 2 Ga at 1.95 Å, where S had 2 Ga at 2.20 Å, and lies 0.8 Å off the site. At a charge of −1, it has 1 Ga at 1.84 Å, where S had 2 Ga at 2.20 Å (of which 1 Ga is now 3.04 Å away), and lies 1.2 Å off the site.", "At a charge of −3 it or the atoms near it can rearrange, but the best such structure that was found misses being stable by 0.37 eV where it comes nearest: it has 1 Ga at 1.85 Å, where S had 2 Ga at 2.20 Å (of which 1 Ga is now 2.74 Å away), and lies 1.4 Å off the site, and one S atom has moved 0.9 Å towards the defect's site.", "At a charge of −1 the defect can capture a hole from the valence-band top, which frees 1.65 eV. Its luminescence isn't settled, since with the atoms held the charge of 0 didn't stay on the defect, so these numbers are only for information. The atoms then rearrange, by 12.2 amu^½ Å in mass-weighted distance, and give 1.29 eV to phonons, so the emission peaks at 0.36 eV. Of that relaxation, 0.05 eV is the correction for the cell's size, mostly for the ions' polarisation beyond it. The motion and its forces are only those within the cell. An atom moves by 1.5 Å or more, so that distance is too long if a like site lies nearer. By the forces that set off that motion, the phonons' mean energy is 7 meV, and so the Huang–Rhys factor is 196. That makes the band 0.22 eV wide at half its height in the cold, and 0.61 eV at 300 K. The two states' parabolas cross 0.02 eV up, which is the classical barrier to capture without light. Any error in HSE06's gap passes into these energies. This capture is at the level (0/−1), 1.65 eV above the valence-band top and 1.28 eV below the conduction-band bottom. That isn't among the levels above, since the state at a charge of 0 misses being stable by 0.23 eV where it comes nearest. In that state, with one unpaired electron and 48% of the atoms' spin on one Ga, it has 2 Ga at 1.87 to 2.08 Å, where S had 2 Ga at 2.20 Å, and lies 0.8 Å off the site.", "F₂ is taken as no richer than at 1000 K and 1 bar, and all else is at 0 K. With the Fermi level less than 0.64 eV above the valence-band top its energy is below zero, so it would form until it had pushed the Fermi level back.", "Only the nearest neighbours are listed, so longer bonds may be left out. HSE06 often makes so wide a gap too narrow, by a few tenths of an eV or, in the widest, by over 2 eV, so levels may lie further from one edge or both than is given, and one just inside the true gap may be missed. The edges' error also passes into the formation energies of charged states, and of those with a shallow or localised carrier."]}, "run_times": {"this_property": ["Our DFT code, r²SCAN single point (30 atoms, 32 k-points): 25 s on 4 vCPUs (AMD EPYC).", "Our DFT code, HSE06 single point with band energies (30 atoms, 32 k-points, bands at 2 k-points): 3.2 min on 32 vCPUs (AMD EPYC).", "Our DFT code, r²SCAN single point with band energies (30 atoms, 50 k-points, bands at 4 k-points): 13 s on 16 vCPUs (AMD EPYC).", "Our DFT code, r²SCAN DFPT Γ-point phonons, permittivity and Born charges with their ground state (30 atoms, 50 k-points, further k-points of its own for the field's response): 4.8 min on 16 vCPUs (AMD EPYC).", "pydefect, finite-size charge corrections, 21 runs: 2 to 3 s each on 4 vCPUs, summing to 45 s.", "Its runs, timed or not, include those on the perfect crystal, and any on an element, but not those behind its hull of competing phases."]}}